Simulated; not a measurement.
{"formula": "TiV3O9", "space_group": "Cc", "property": "infrared spectrum", "method": {"name": "r²SCAN+U (U = 1.4 eV on Ti and 1 eV on V), from the harmonic vibrations at Γ and the Born charges, with those charges from Berry phases, and with the electronic permittivity in HSE06", "program": "dft", "known_error": "In our tests of r²SCAN on 200 measured infrared and Raman lines of 41 crystals, half of the frequencies were within 1.6% and nine in ten within 7%, soft ones worst, but no intensity was compared with a measurement; none of those tests was on a magnet."}, "notes": ["In our tests HSE06's electronic permittivity was 5% below the measured one in MnO, and 7 to 25% below PBEsol+U's in four oxides.", "By symmetry, the optical modes are 37A′ + 38A″, seen in both Raman and infrared spectra.", "Only a few kinds of bond are examined in naming a mode's motion, so it may also stretch others.", "The lines are at their harmonic, transverse frequencies. Stability away from Γ wasn't calculated. Intensities are areas, averaged over directions and for a mole of the formula as it's written. A relative one has the largest as 100. Brackets give the direction of the field that is absorbed. Only the main shares of the kinetic energy are given.", "The remaining notes are on the crystal's structure and ground state.", "r²SCAN+U can choose the wrong magnetic order, or give one to a crystal that really has none.", "A U can give moments to a compound with one d electron that really has none, as it does the metal SrVO₃, and VO₂, whose ions really pair."], "caution": "Some of these results are doubtful; see the notes after them.", "values": {"infrared_active_lines": 75, "strongest_line_cm-1": 775, "its_intensity_km_per_mol": 3419, "total_intensity_km_per_mol": 30875, "highest_polar_longitudinal_frequency_cm-1": 1018, "lines": [{"frequency_cm-1": 53, "symmetry": "A′ (⊥ b)", "relative_intensity": 0, "raman_active": true, "kinetic_energy": "O 81%"}, {"frequency_cm-1": 71, "symmetry": "A″ (∥ b)", "relative_intensity": 0, "raman_active": true, "kinetic_energy": "O 58%, V 42%"}, {"frequency_cm-1": 85, "symmetry": "A′ (⊥ b)", "relative_intensity": 2, "raman_active": true, "kinetic_energy": "O 67%, V 27%"}, {"frequency_cm-1": 86, "symmetry": "A″ (∥ b)", "relative_intensity": 0, "raman_active": true, "kinetic_energy": "O 65%, V 23%"}, {"frequency_cm-1": 95, "symmetry": "A″ (∥ b)", "relative_intensity": 0, "raman_active": true, "kinetic_energy": "O 90%"}, {"frequency_cm-1": 101, "symmetry": "A″ (∥ b)", "relative_intensity": 2, "raman_active": true, "kinetic_energy": "V 50%, O 41%"}, {"frequency_cm-1": 112, "symmetry": "A′ (⊥ b)", "relative_intensity": 6, "raman_active": true, "kinetic_energy": "O 46%, V 41%"}, {"frequency_cm-1": 118, "symmetry": "A″ (∥ b)", "relative_intensity": 0, "raman_active": true, "kinetic_energy": "O 92%"}, {"frequency_cm-1": 135, "symmetry": "A′ (⊥ b)", "relative_intensity": 9, "raman_active": true, "kinetic_energy": "O 62%, V 25%"}, {"frequency_cm-1": 145, "symmetry": "A′ (⊥ b)", "relative_intensity": 4, "raman_active": true, "kinetic_energy": "O 79%"}, {"frequency_cm-1": 146, "symmetry": "A″ (∥ b)", "relative_intensity": 4, "raman_active": true, "kinetic_energy": "O 58%, Ti 22%, V 20%"}, {"frequency_cm-1": 152, "symmetry": "A′ (⊥ b)", "relative_intensity": 1, "raman_active": true, "kinetic_energy": "O 69%, V 30%"}, {"frequency_cm-1": 160, "symmetry": "A″ (∥ b)", "relative_intensity": 4, "raman_active": true, "kinetic_energy": "O 55%, Ti 27%, V 18%"}, {"frequency_cm-1": 165, "symmetry": "A′ (⊥ b)", "relative_intensity": 5, "raman_active": true, "kinetic_energy": "O 81%"}, {"frequency_cm-1": 167, "symmetry": "A″ (∥ b)", "relative_intensity": 0, "raman_active": true, "kinetic_energy": "O 74%, V 25%"}, {"frequency_cm-1": 175, "symmetry": "A′ (⊥ b)", "relative_intensity": 4, "raman_active": true, "kinetic_energy": "O 53%, Ti 41%"}, {"frequency_cm-1": 178, "symmetry": "A″ (∥ b)", "relative_intensity": 1, "raman_active": true, "kinetic_energy": "O 63%, V 35%"}, {"frequency_cm-1": 193, "symmetry": "A′ (⊥ b)", "relative_intensity": 7, "raman_active": true, "kinetic_energy": "O 72%, V 22%"}, {"frequency_cm-1": 203, "symmetry": "A″ (∥ b)", "relative_intensity": 1, "raman_active": true, "kinetic_energy": "O 59%, Ti 29%"}, {"frequency_cm-1": 206, "symmetry": "A′ (⊥ b)", "relative_intensity": 33, "raman_active": true, "kinetic_energy": "O 45%, Ti 42%"}, {"frequency_cm-1": 215, "symmetry": "A′ (⊥ b)", "relative_intensity": 4, "raman_active": true, "kinetic_energy": "O 66%, V 33%"}, {"frequency_cm-1": 222, "symmetry": "A″ (∥ b)", "relative_intensity": 0, "raman_active": true, "kinetic_energy": "O 72%, Ti 17%"}, {"frequency_cm-1": 227, "symmetry": "A′ (⊥ b)", "relative_intensity": 33, "raman_active": true, "kinetic_energy": "O 63%, Ti 24%"}, {"frequency_cm-1": 235, "symmetry": "A″ (∥ b)", "relative_intensity": 8, "raman_active": true, "kinetic_energy": "O 75%"}, {"frequency_cm-1": 238, "symmetry": "A′ (⊥ b)", "relative_intensity": 0, "raman_active": true, "kinetic_energy": "O 79%, V 20%"}, {"frequency_cm-1": 243, "symmetry": "A″ (∥ b)", "relative_intensity": 32, "raman_active": true, "kinetic_energy": "O 54%, Ti 37%"}, {"frequency_cm-1": 258, "symmetry": "A″ (∥ b)", "relative_intensity": 1, "raman_active": true, "kinetic_energy": "O 74%, V 22%"}, {"frequency_cm-1": 265, "symmetry": "A′ (⊥ b)", "relative_intensity": 14, "raman_active": true, "kinetic_energy": "O 70%, V 23%"}, {"frequency_cm-1": 266, "symmetry": "A″ (∥ b)", "relative_intensity": 10, "raman_active": true, "kinetic_energy": "O 75%, V 16%"}, {"frequency_cm-1": 271, "symmetry": "A′ (⊥ b)", "relative_intensity": 37, "raman_active": true, "kinetic_energy": "O 69%, Ti 18%"}, {"frequency_cm-1": 280, "symmetry": "A″ (∥ b)", "relative_intensity": 0, "raman_active": true, "kinetic_energy": "O 74%, V 24%"}, {"frequency_cm-1": 289, "symmetry": "A′ (⊥ b)", "relative_intensity": 1, "raman_active": true, "kinetic_energy": "O 82%, V 18%"}, {"frequency_cm-1": 296, "symmetry": "A″ (∥ b)", "relative_intensity": 2, "raman_active": true, "kinetic_energy": "O 80%, V 20%"}, {"frequency_cm-1": 303, "symmetry": "A′ (⊥ b)", "relative_intensity": 3, "raman_active": true, "kinetic_energy": "O 93%"}, {"frequency_cm-1": 307, "symmetry": "A″ (∥ b)", "relative_intensity": 20, "raman_active": true, "kinetic_energy": "O 74%, V 20%"}, {"frequency_cm-1": 312, "symmetry": "A″ (∥ b)", "relative_intensity": 3, "raman_active": true, "kinetic_energy": "O 90%"}, {"frequency_cm-1": 314, "symmetry": "A′ (⊥ b)", "relative_intensity": 15, "raman_active": true, "kinetic_energy": "O 72%, Ti 17%"}, {"frequency_cm-1": 324, "symmetry": "A′ (⊥ b)", "relative_intensity": 8, "raman_active": true, "kinetic_energy": "O 86%"}, {"frequency_cm-1": 326, "symmetry": "A″ (∥ b)", "relative_intensity": 0, "raman_active": true, "kinetic_energy": "O 84%"}, {"frequency_cm-1": 330, "symmetry": "A″ (∥ b)", "relative_intensity": 1, "raman_active": true, "kinetic_energy": "O 86%"}, {"frequency_cm-1": 337, "symmetry": "A′ (⊥ b)", "relative_intensity": 5, "raman_active": true, "kinetic_energy": "O 92%"}, {"frequency_cm-1": 352, "symmetry": "A′ (⊥ b)", "relative_intensity": 2, "raman_active": true, "kinetic_energy": "O 74%, Ti 16%"}, {"frequency_cm-1": 353, "symmetry": "A″ (∥ b)", "relative_intensity": 3, "raman_active": true, "kinetic_energy": "O 76%, V 17%"}, {"frequency_cm-1": 362, "symmetry": "A″ (∥ b)", "relative_intensity": 0, "raman_active": true, "kinetic_energy": "O 76%, V 17%"}, {"frequency_cm-1": 365, "symmetry": "A′ (⊥ b)", "relative_intensity": 23, "raman_active": true, "kinetic_energy": "O 75%, V 20%"}, {"frequency_cm-1": 375, "symmetry": "A′ (⊥ b)", "relative_intensity": 17, "raman_active": true, "kinetic_energy": "O 84%"}, {"frequency_cm-1": 378, "symmetry": "A′ (⊥ b)", "relative_intensity": 9, "raman_active": true, "kinetic_energy": "O 74%, V 19%"}, {"frequency_cm-1": 380, "symmetry": "A″ (∥ b)", "relative_intensity": 28, "raman_active": true, "kinetic_energy": "O 67%, Ti 26%"}, {"frequency_cm-1": 384, "symmetry": "A″ (∥ b)", "relative_intensity": 0, "raman_active": true, "kinetic_energy": "O 70%, Ti 19%"}, {"frequency_cm-1": 386, "symmetry": "A′ (⊥ b)", "relative_intensity": 0, "raman_active": true, "kinetic_energy": "O 89%"}, {"frequency_cm-1": 435, "symmetry": "A″ (∥ b)", "relative_intensity": 2, "raman_active": true, "kinetic_energy": "O 67%, V 31%"}, {"frequency_cm-1": 455, "symmetry": "A′ (⊥ b)", "relative_intensity": 1, "raman_active": true, "kinetic_energy": "V 51%, O 47%"}, {"frequency_cm-1": 456, "symmetry": "A″ (∥ b)", "relative_intensity": 17, "raman_active": true, "kinetic_energy": "O 49%, V 41%"}, {"frequency_cm-1": 466, "symmetry": "A″ (∥ b)", "relative_intensity": 6, "raman_active": true, "kinetic_energy": "V 63%, O 35%"}, {"frequency_cm-1": 473, "symmetry": "A′ (⊥ b)", "relative_intensity": 2, "raman_active": true, "kinetic_energy": "V 71%, O 29%"}, {"frequency_cm-1": 535, "symmetry": "A′ (⊥ b)", "relative_intensity": 6, "raman_active": true, "kinetic_energy": "V 54%, O 45%"}, {"frequency_cm-1": 550, "symmetry": "A″ (∥ b)", "relative_intensity": 3, "raman_active": true, "kinetic_energy": "V 59%, O 41%"}, {"frequency_cm-1": 709, "symmetry": "A″ (∥ b)", "relative_intensity": 0, "raman_active": true, "kinetic_energy": "O 79%, V 21%", "motion": "stretches V–O"}, {"frequency_cm-1": 712, "symmetry": "A′ (⊥ b)", "relative_intensity": 35, "raman_active": true, "kinetic_energy": "O 65%, V 33%", "motion": "stretches V–O"}, {"frequency_cm-1": 721, "symmetry": "A′ (⊥ b)", "relative_intensity": 88, "raman_active": true, "kinetic_energy": "O 72%, V 27%", "motion": "stretches V–O"}, {"frequency_cm-1": 723, "symmetry": "A″ (∥ b)", "relative_intensity": 93, "raman_active": true, "kinetic_energy": "O 68%, V 30%", "motion": "stretches V–O"}, {"frequency_cm-1": 737, "symmetry": "A′ (⊥ b)", "relative_intensity": 22, "raman_active": true, "kinetic_energy": "O 71%, V 28%", "motion": "stretches V–O"}, {"frequency_cm-1": 749, "symmetry": "A″ (∥ b)", "relative_intensity": 4, "raman_active": true, "kinetic_energy": "O 64%, V 33%", "motion": "stretches V–O"}, {"frequency_cm-1": 775, "symmetry": "A′ (⊥ b)", "relative_intensity": 100, "raman_active": true, "kinetic_energy": "O 62%, V 34%", "motion": "stretches V–O"}, {"frequency_cm-1": 778, "symmetry": "A′ (⊥ b)", "relative_intensity": 15, "raman_active": true, "kinetic_energy": "O 80%, V 20%", "motion": "stretches V–O"}, {"frequency_cm-1": 781, "symmetry": "A″ (∥ b)", "relative_intensity": 10, "raman_active": true, "kinetic_energy": "O 79%, V 20%", "motion": "stretches V–O"}, {"frequency_cm-1": 793, "symmetry": "A″ (∥ b)", "relative_intensity": 47, "raman_active": true, "kinetic_energy": "O 61%, V 36%", "motion": "stretches V–O"}, {"frequency_cm-1": 799, "symmetry": "A′ (⊥ b)", "relative_intensity": 35, "raman_active": true, "kinetic_energy": "O 62%, V 36%", "motion": "stretches V–O"}, {"frequency_cm-1": 810, "symmetry": "A″ (∥ b)", "relative_intensity": 18, "raman_active": true, "kinetic_energy": "O 75%, V 24%", "motion": "stretches V–O"}, {"frequency_cm-1": 811, "symmetry": "A′ (⊥ b)", "relative_intensity": 26, "raman_active": true, "kinetic_energy": "O 76%, V 24%", "motion": "stretches V–O"}, {"frequency_cm-1": 891, "symmetry": "A″ (∥ b)", "relative_intensity": 0, "raman_active": true, "kinetic_energy": "O 89%", "motion": "stretches V–O"}, {"frequency_cm-1": 901, "symmetry": "A′ (⊥ b)", "relative_intensity": 6, "raman_active": true, "kinetic_energy": "O 98%", "motion": "stretches V–O"}, {"frequency_cm-1": 929, "symmetry": "A″ (∥ b)", "relative_intensity": 0, "raman_active": true, "kinetic_energy": "O 91%", "motion": "stretches V–O"}, {"frequency_cm-1": 980, "symmetry": "A′ (⊥ b)", "relative_intensity": 0, "raman_active": true, "kinetic_energy": "O 87%", "motion": "stretches V–O"}, {"frequency_cm-1": 1009, "symmetry": "A″ (∥ b)", "relative_intensity": 0, "raman_active": true, "kinetic_energy": "O 78%, V 22%", "motion": "stretches V–O"}]}, "structure": {"cell": {"a": 14.106, "b": 6.979, "c": 10.124, "beta": 126.38}, "sites": [["Ti", "4a", 0, 0.2448, 0], ["V", "4a", 0.122, 0.4045, 0.813], ["V", "4a", 0.2529, 0.0284, 0.7527], ["V", "4a", 0.3684, 0.3984, 0.6767], ["O", "4a", 0.016, 0.355, 0.8392], ["O", "4a", 0.0832, 0.4531, 0.1502], ["O", "4a", 0.1428, 0.1008, 0.0914], ["O", "4a", 0.1919, 0.1824, 0.8141], ["O", "4a", 0.2449, 0.4921, 0.5018], ["O", "4a", 0.3278, 0.1636, 0.6968], ["O", "4a", 0.3495, 0.1224, 0.4046], ["O", "4a", 0.4087, 0.4691, 0.3404], ["O", "4a", 0.4776, 0.381, 0.6549]], "relaxed_in": "r²SCAN+U (U = 1.4 eV on Ti and 1 eV on V)", "starting_structure": "a calculated one from the Alexandria database"}, "ground_state": {"method": "r²SCAN+U", "program": "dft", "energy_above_hull_meV_per_atom": 46, "magnetic_order": "ferromagnetic", "kind_of_order_is_decided_in_this_method": false}, "notes_on_the_results": {"notes": ["The second strongest line, at 723 cm⁻¹, is 93% as strong as the strongest, so a small error could make them change places.", "The Born charges, as means over directions and each element's atoms, are 8.30 for Ti, 4.59 for V and −2.45 for O. A line's dipole needn't follow from the mean Born charges, since their principal values run from 1.35 to 6.69 for V and from −7.36 to −0.24 for O.", "The remaining notes are on the crystal's structure and ground state.", "The magnetic order is undecided, since the lowest states are too close to rank with confidence."]}, "run_times": {"this_property": ["r²SCAN+U finite-difference Γ-point phonons with their ground state (26 atoms, 108 k-points, spin-polarised): 2.1 h on 16 vCPUs (AMD EPYC).", "r²SCAN+U single point with Berry-phase polarisation, 79 runs (26 atoms, 6×6×6 k-mesh, spin-polarised): 6.4 to 13 min each on 16 vCPUs (AMD EPYC), summing to 11 h.", "HSE06 single point (26 atoms, 24 k-points, spin-polarised): 12 min on 16 vCPUs (AMD EPYC).", "HSE06 DFPT permittivity and Born charges with their ground state (26 atoms, 24 k-points, spin-polarised): 2.1 h on 32 vCPUs (AMD EPYC).", "Together these used 284 vCPU-hours."]}}